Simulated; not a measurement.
{"film": "amorphous In–Ga–Zn oxide (In:Ga:Zn = 1:3:2)", "defect": "one added H", "series": "Added H atoms in amorphous In–Ga–Zn oxide (In:Ga:Zn = 1:3:2), from site to site", "method": "Plane-wave PAW DFT in our DFT code, at the one k-point (¼, ¼, ¼) and at the film's own fixed lattice. r²SCAN found the structures, with the middle of a smooth cutoff at 330 eV in the searches and then at 540 eV. HSE06, DD-PBE0 and HISS are single points at those structures, at 510 eV. DD-PBE0 has 1/ε∞ = 0.294 of exact exchange, by the film's calculated ε∞, and HISS is a double range-separated hybrid. An even number of electrons was relaxed without spin, and then tested for a lower magnetic state in r²SCAN, but in the hybrids only at saddles with a narrow gap. \"HSE06, relaxed\" is no single point, but has each structure converged again in HSE06. At each charge DFT relaxed starting structures about the site, and for a full shell that stayed there a learned potential proposed more. The lowest form at the site was taken, which needn't be the lowest in the cell. Where hops were searched, it then settled, step by step, into any lower minimum that it reaches with its electrons kept, either over less than 0.2 eV or, if that minimum is no hop away, by a way no higher than its lowest hop. Values are for the settled form unless they say otherwise. H was searched throughout one sphere, of radius 3.5 Å about an O, so its forms lie at different places. At +1 it's a hydroxyl. At −1 it was searched as H⁻ on metal, and separately as a hydroxyl beside two electrons that metals trap within 4.2 Å of the H, and a level takes the lower of those in each method unless it says otherwise. That second search mostly began by drawing two metals together as the O between them made way. It had no learned potential, hops or settling, so how fast its form arises is unknown, and charge 0 wasn't started from it. A hop moves an O or H by over 1.5 Å to another site, or changes what an H is bonded to. It keeps any trapped electrons at every minimum and saddle on its way, and in r²SCAN has a barrier back of at least 0.15 eV. Its barrier is r²SCAN's highest saddle over the start, with no zero-point energy or correction for images. Where it has several, those within 0.1 eV of that one were tested too, and some lower ones, as where its prefactor is large. Its rate adds the waiting time over any of them that lengthens the wait by a quarter or more in some method. An untested one may still be the slowest. A rate is along that one way, and counts no time in any minimum but the start. A hop's end may fall further. A single hop may be undone, so these aren't the activation energies of diffusion. Climbing-image nudged elastic bands (NEBs) ran towards the likeliest neighbouring minima. A saddle was sought at each hump, and any that converged was relaxed down both sides, until saddles, or NEBs with no hump, joined the two ends, or a few rounds had run. The lowest hops found are given, with each sort of end in turn. Rates are from harmonic transition-state theory with quantum modes and no thermal expansion, times Skodje and Truhlar's tunnelling factor for a parabolic barrier. A prefactor is one saddle's rate divided by exp(−barrier/kT), so it includes the zero-point energy, which the barrier leaves out. Every method's rate has r²SCAN's prefactor, in which any other mode within 15 cm⁻¹ of zero counts as 15. The modes are the whole cell's, at the lower cutoff. Structures and charges are r²SCAN's. In, Ga and Zn count as bonded to O within 2.65, 2.35 and 2.5 Å, and to H within 2.45, 2.2 and 2.25. A bond to O is broken or made if it passes that by 0.15 Å on both sides. Coordinates are in Å from the O, the vacant site, the H or the middle of two H.", "film's_making": "The film is modelled by 8 cubic, periodic and stoichiometric cells of 168 atoms, with no surface and no hydrogen of their own. A learned potential cooled each from a melt, at 10 K/ps from 1,900 to 700 K, at no pressure. r²SCAN relaxed the cells to zero pressure, though a cube keeps a shear stress of about 1 GPa, and aged them: it put a vacancy (neutral, and +2) or a proton at each O, or a hydride beside each metal atom, relaxed, undid that and relaxed again, and kept any form that was over 0.04 eV lower with no O–O or metal–metal bond. A wider search can still find lower ones. A sputtered or ALD film isn't made so, and its structure may differ.", "known_errors": "At 34 sites r²SCAN's search was repeated with twice the effort and another seed. Of their 50 lowest barriers, 37 stayed within 0.05 eV. The rest moved by a median of 24%, and three several-fold, mostly as the defect began in another form. At the full cutoff and with opposite finite differences, 12 hops' r²SCAN prefactors moved by 0.08 of a decade (root mean square; 20%), but the harmonic approximation itself wasn't tested. Converged again in cells eight times as large, in r²SCAN at the lower cutoff, 61 barriers moved by 0.10 eV (root mean square; 12% of their mean), and most where the defect rearranges the film widely. Nine more had saddles whose filled level lay over r²SCAN's conduction edge or within 0.3 eV of it, and at least four of those ionised. Even with their electrons kept at the defect, the nine fell by 25% on average (17% in HSE06 at those structures), and two by over 75%. At the same structures, 31 r²SCAN barriers differed in VASP by 0.05 eV (root mean square; 6%). Against the RPA at the same structures, 36 barriers of defects with H were on average 12% lower in r²SCAN, and 7 to 8% in HSE06 and DD-PBE0, while HISS's scattered by 12%. For 24 of bare vacancies, the root mean square difference was 5% in HSE06 and DD-PBE0, 10% in r²SCAN and 14% in HISS. ", "lab_check": "We found no measurement of single hops in a film, or of H⁻'s, so only H⁺'s long-range diffusion was tested. For H⁺ in crystalline In₂O₃, HSE06's diffusivity at 450 °C was 6 times the measured one, within our bar of 30 times, but its activation energy was 44% (0.21 eV) too high, which misses our bar of 25%. In amorphous InGaZnO₄, HSE06's diffusivity (a geometric mean of eight cells) was off from four measured ones by a factor of 12 (from the logarithms' root mean square), within the bar of 30, being about 12 times too low at 100 °C and 19 times too high at 400. Its activation energy was 54% (0.44 eV) over the slope through those four, which misses the bar of 25%, and the other methods' were 46 to 68% over. The search was widened after the first comparison, in which HSE06 had a factor of 14 and 61%. The four are from one study, by way of a later paper's figure, of films rich in H whose ratio we took to be 1:1:1, and don't lie on one line: deuterium's slope up to 200 °C is 0.89 eV, and H's from 300 °C is 1.29. In crystalline ZnO, where we set no bar as measured slopes disagree, HSE06's diffusivity at 300 °C was about 85 times two measured ones, which traps may lower. Models of films' anneals and transistors' drift that were built on like calculations have missed their tests against measurements.", "cell": {"atoms": "In12 Ga36 Zn24 O96", "side_Å": 12.93, "film's_density_g/cm³": 5.48}, "site": "cell 7, site 80, an O that was chosen at random, apart from its cell's others", "charges": [{"charge": "+1", "start": {"hydrogen_is": "a hydroxyl", "hydrogen": [{"nearest_O_Å": 1.007, "next_O_Å": 1.65, "between_those_O_Å": 2.63, "nearest_O's_metals": "Ga at 1.88 Å (4 O), In at 2.14 Å (5 O)", "Bader_charge_e": 0.64}]}, "search": "30 relaxations at neighbouring places, 56 NEBs and 73 saddles", "hops": [{"hop": "the proton moves to another O", "saddles_on_the_way": 2, "at_the_highest": "H turns on its O", "H_moves_Å": [2.99], "film's_change": {"furthest_move": "O by 0.53 Å", "move_over_0.5_Å": "1 O", "bonds_made": "1 Zn–O"}, "saddle": {"its_unstable_mode_moves_most": "H", "hydrogen": [{"nearest_O_Å": 0.985, "next_O_Å": 1.75, "between_those_O_Å": 2.65, "nearest_O's_metals": "Ga at 1.86 Å (4 O), In at 2.12 Å (5 O)", "Bader_charge_e": 0.63}], "atoms_within_3.5_Å_of_the_moving_H_xyz": "H 0.00 0.00 0.00; O -0.09 -0.65 0.73; O 0.22 0.32 -1.71; Zn 2.18 0.28 -0.35; O -1.55 1.95 -0.11; In -1.66 -1.88 -0.02; Ga 0.40 -0.71 2.53; Ga -0.90 1.76 -1.80; O 1.71 2.16 0.20; Zn -0.04 2.64 0.93; O 2.42 -1.76 -0.14; O -0.19 1.90 2.72; Zn -3.03 1.13 0.78; O -0.11 -3.33 -0.53; O -3.23 -0.76 0.75; O -2.34 -1.64 -1.96", "imaginary_wavenumber_cm⁻¹": 199}, "end": {"hydrogen_is": "a hydroxyl", "hydrogen": [{"nearest_O_Å": 1.007, "next_O_Å": 1.7, "between_those_O_Å": 2.69, "nearest_O's_metals": "Ga at 1.90 Å (4 O), Zn at 2.19 Å (5 O), In at 2.22 Å (5 O)", "Bader_charge_e": 0.62}]}, "end_over_the_start_eV": {"r²SCAN": 0.43, "HSE06": 0.44, "DD-PBE0": 0.44, "HISS": 0.47, "HSE06, relaxed": 0.45}, "barrier_eV": {"r²SCAN": 0.91, "HSE06": 0.92, "DD-PBE0": 0.93, "HISS": 0.95, "HSE06, relaxed": 0.93}, "barrier's_range_across_methods": {"eV": 0.05, "percent_of_their_mean": 5}, "zero-point_change_eV": -0.03, "other_saddles_that_slow_it": [{"over_r²SCAN's_highest_eV": {"r²SCAN": -0.01, "HSE06": 0.02, "DD-PBE0": 0.05, "HISS": 0.1}, "imaginary_wavenumber_cm⁻¹": 336, "zero-point_change_eV": -0.13, "prefactor_THz": {"100 °C": 460.0, "250 °C": 180.0, "400 °C": 110.0}}], "rates": {"100 °C": {"prefactor_THz": 16.0, "log10_of_the_rate_per_second": {"r²SCAN": 0.9, "HSE06": 0.7, "DD-PBE0": 0.6, "HISS": 0.1, "HSE06, relaxed": 0.6}, "range_in_decades": 0.9, "H's_rate_over_D's": 1.2}, "250 °C": {"prefactor_THz": 15.0, "log10_of_the_rate_per_second": {"r²SCAN": 4.4, "HSE06": 4.2, "DD-PBE0": 4.2, "HISS": 3.7, "HSE06, relaxed": 4.1}, "range_in_decades": 0.7, "H's_rate_over_D's": 1.2}, "400 °C": {"prefactor_THz": 15.0, "log10_of_the_rate_per_second": {"r²SCAN": 6.3, "HSE06": 6.2, "DD-PBE0": 6.1, "HISS": 5.8, "HSE06, relaxed": 6.1}, "range_in_decades": 0.5, "H's_rate_over_D's": 1.2}}, "notes": ["Its rates, and H's over D's (in r²SCAN), count the other saddle given too, while the barrier and the prefactor beside them are those of r²SCAN's highest alone. A height over it is from single points at both saddles, as the search left them, with spin tested only at a narrow gap. Relaxed HSE06 takes HSE06's."]}, {"hop": "the proton moves to another O", "saddles_on_the_way": 2, "H_moves_Å": [2.18], "film's_change": {"furthest_move": "O by 0.89 Å", "move_over_0.5_Å": "3 O and 1 Zn", "bonds_broken": "1 Zn–O", "bonds_made": "1 Zn–O"}, "saddle": {"its_unstable_mode_moves_most": "O", "hydrogen": [{"nearest_O_Å": 1.01, "next_O_Å": 1.81, "between_those_O_Å": 2.81, "nearest_O's_metals": "Ga at 2.00 Å (4 O), In at 2.28 Å (6 O), In at 2.32 Å (5 O)", "Bader_charge_e": 0.63}], "moving_O's_metals": "Ga at 1.80 Å (4 O), In at 2.07 Å (5 O)", "atoms_within_3.5_Å_of_the_moving_O_xyz": "O 0.00 0.00 0.00; Ga -0.67 -1.13 -1.23; H 1.69 -0.09 -0.65; In 0.32 0.15 2.04; Zn -2.53 0.69 -0.21; O 2.67 -0.21 -0.85; O 1.76 2.33 0.04; O -2.44 -0.73 -1.44; O 1.83 -1.57 1.79; O 0.18 -1.01 -2.83; O -0.76 -2.89 -0.57; O -1.47 1.19 2.44; O -0.63 -1.62 2.82; In 0.18 -2.99 1.48", "imaginary_wavenumber_cm⁻¹": 117}, "end": {"hydrogen_is": "a hydroxyl", "hydrogen": [{"nearest_O_Å": 0.981, "next_O_Å": 1.91, "between_those_O_Å": 2.58, "nearest_O's_metals": "Ga at 2.17 Å (4 O), In at 2.20 Å (6 O), In at 2.22 Å (5 O)", "Bader_charge_e": 0.6}]}, "end_over_the_start_eV": {"r²SCAN": 0.68, "HSE06": 0.69, "DD-PBE0": 0.68, "HISS": 0.7, "HSE06, relaxed": 0.7}, "barrier_eV": {"r²SCAN": 1.03, "HSE06": 1.1, "DD-PBE0": 1.12, "HISS": 1.19, "HSE06, relaxed": 1.11}, "barrier's_range_across_methods": {"eV": 0.16, "percent_of_their_mean": 15}, "zero-point_change_eV": -0.01, "rates": {"100 °C": {"prefactor_THz": 4.7, "log10_of_the_rate_per_second": {"r²SCAN": -1.2, "HSE06": -2.2, "DD-PBE0": -2.5, "HISS": -3.4, "HSE06, relaxed": -2.3}, "range_in_decades": 2.2, "H's_rate_over_D's": 1.0}, "250 °C": {"prefactor_THz": 4.8, "log10_of_the_rate_per_second": {"r²SCAN": 2.8, "HSE06": 2.1, "DD-PBE0": 1.9, "HISS": 1.2, "HSE06, relaxed": 2.0}, "range_in_decades": 1.6, "H's_rate_over_D's": 1.0}, "400 °C": {"prefactor_THz": 4.8, "log10_of_the_rate_per_second": {"r²SCAN": 5.0, "HSE06": 4.4, "DD-PBE0": 4.3, "HISS": 3.7, "HSE06, relaxed": 4.4}, "range_in_decades": 1.2, "H's_rate_over_D's": 1.0}}}, {"hop": "the proton moves to another O", "saddles_on_the_way": 2, "H_moves_Å": [2.34], "film's_change": {"furthest_move": "O by 0.70 Å", "move_over_0.5_Å": "2 O and 1 Zn", "bonds_broken": "1 Zn–O", "bonds_made": "1 Zn–O"}, "saddle": {"its_unstable_mode_moves_most": "H", "hydrogen": [{"nearest_O_Å": 1.189, "next_O_Å": 1.26, "between_those_O_Å": 2.38, "nearest_O's_metals": "Ga at 1.86 Å (4 O), In at 2.24 Å (5 O), Zn at 2.28 Å (4 O)", "Bader_charge_e": 0.6}], "atoms_within_3.5_Å_of_the_moving_H_xyz": "H 0.00 0.00 0.00; O -1.03 0.57 -0.19; O 0.78 -0.71 0.68; In -0.44 0.76 1.96; Ga -1.46 -0.63 -1.54; Ga 2.62 -0.55 0.36; In -0.44 -2.43 1.19; O 2.52 0.32 -1.28; O -1.43 -2.39 -0.86; O 1.03 2.80 -0.17; O -1.19 -1.09 2.61; O -0.51 -0.49 -3.06; O 1.24 1.82 2.50; Zn -3.22 1.14 -0.42", "imaginary_wavenumber_cm⁻¹": 864}, "end": {"hydrogen_is": "a hydroxyl", "hydrogen": [{"nearest_O_Å": 0.973, "next_O_Å": 2.16, "between_those_O_Å": 2.66, "nearest_O's_metals": "Ga at 1.95 Å (4 O), In at 2.26 Å (6 O), In at 2.35 Å (5 O)", "Bader_charge_e": 0.58}]}, "end_over_the_start_eV": {"r²SCAN": 0.53, "HSE06": 0.5, "DD-PBE0": 0.47, "HISS": 0.43, "HSE06, relaxed": 0.5}, "barrier_eV": {"r²SCAN": 1.03, "HSE06": 0.99, "DD-PBE0": 0.97, "HISS": 0.94, "HSE06, relaxed": 1.0}, "barrier's_range_across_methods": {"eV": 0.1, "percent_of_their_mean": 10}, "zero-point_change_eV": -0.06, "rates": {"100 °C": {"prefactor_THz": 57.0, "log10_of_the_rate_per_second": {"r²SCAN": -0.2, "HSE06": 0.4, "DD-PBE0": 0.7, "HISS": 1.1, "HSE06, relaxed": 0.3}, "range_in_decades": 1.3, "H's_rate_over_D's": 3.9}, "250 °C": {"prefactor_THz": 25.0, "log10_of_the_rate_per_second": {"r²SCAN": 3.4, "HSE06": 3.8, "DD-PBE0": 4.1, "HISS": 4.4, "HSE06, relaxed": 3.8}, "range_in_decades": 0.9, "H's_rate_over_D's": 2.6}, "400 °C": {"prefactor_THz": 16.0, "log10_of_the_rate_per_second": {"r²SCAN": 5.5, "HSE06": 5.8, "DD-PBE0": 6.0, "HISS": 6.2, "HSE06, relaxed": 5.7}, "range_in_decades": 0.7, "H's_rate_over_D's": 2.1}}}], "notes": ["It also shifts to and from a neighbouring place, over less than 0.2 eV and with too low a barrier back to count as a hop."]}, {"charge": "−1", "start": {"hydrogen_is": "H on metal", "hydrogen": [{"nearest_O_Å": 2.469, "its_metals": "In at 1.84 Å (4 O), In at 2.29 Å (5 O)", "Bader_charge_e": -0.47}]}, "search": "41 relaxations at neighbouring places, 14 NEBs and 19 saddles", "ionising": "It can give electrons to the conduction band, as it becomes a hydroxyl. In r²SCAN the lowest such way found has its top 1.40 eV over the start. That is only an upper bound, and has no rate, since the band lies well over its true edge at this k-point.", "hops": [{"hop": "H moves among the metals", "saddles_on_the_way": 3, "H_moves_Å": [2.01], "film's_change": {"furthest_move": "O by 1.23 Å", "move_over_0.5_Å": "6 O, 1 Ga, 2 In and 2 Zn", "bonds_broken": "3 In–O, 1 Ga–O and 2 Zn–O", "bonds_made": "2 In–O, 2 Ga–O and 3 Zn–O"}, "saddle": {"its_unstable_mode_moves_most": "H", "hydrogen": [{"nearest_O_Å": 2.486, "its_metals": "Ga at 1.72 Å (4 O)", "Bader_charge_e": -0.51}], "atoms_within_3.5_Å_of_the_moving_H_xyz": "H 0.00 0.00 0.00; Ga -0.78 -0.73 1.34; O -1.50 -1.98 -0.01; O -1.72 0.88 1.57; In -1.83 1.62 -0.53; O 0.93 -0.93 2.17; O 1.09 -0.83 -2.27; Zn 2.40 -0.90 -0.81; O 0.00 2.22 -1.51; Ga 0.17 0.70 -2.68; In -0.03 -2.48 -1.49; O -1.59 0.18 -2.42; Ga 2.25 0.33 1.84; O 1.87 1.98 1.16; Ga -2.66 -1.23 -1.37; O 1.68 -2.77 -0.32; Zn 1.15 3.28 -0.29", "imaginary_wavenumber_cm⁻¹": 87}, "end": {"hydrogen_is": "H on metal", "hydrogen": [{"nearest_O_Å": 2.335, "its_metals": "Zn at 1.64 Å (4 O), Ga at 1.77 Å (4 O)", "Bader_charge_e": -0.46}]}, "end_over_the_start_eV": {"r²SCAN": 0.08, "HSE06": 0.05, "DD-PBE0": 0.01, "HISS": -0.06, "HSE06, relaxed": 0.05}, "barrier_eV": {"r²SCAN": 0.55, "HSE06": 0.55, "DD-PBE0": 0.52, "HISS": 0.51, "HSE06, relaxed": 0.54}, "barrier's_range_across_methods": {"eV": 0.03, "percent_of_their_mean": 6}, "zero-point_change_eV": 0.05, "other_saddles_that_slow_it": [{"over_r²SCAN's_highest_eV": {"r²SCAN": -0.07, "HSE06": -0.03, "DD-PBE0": -0.01, "HISS": -0.01}, "imaginary_wavenumber_cm⁻¹": 134, "zero-point_change_eV": 0.04, "prefactor_THz": {"100 °C": 0.092, "250 °C": 0.11, "400 °C": 0.12}}], "rates": {"100 °C": {"prefactor_THz": 0.051, "log10_of_the_rate_per_second": {"r²SCAN": 3.3, "HSE06": 3.2, "DD-PBE0": 3.5, "HISS": 3.6, "HSE06, relaxed": 3.3}, "range_in_decades": 0.4, "H's_rate_over_D's": 1.0}, "250 °C": {"prefactor_THz": 0.06, "log10_of_the_rate_per_second": {"r²SCAN": 5.5, "HSE06": 5.4, "DD-PBE0": 5.6, "HISS": 5.7, "HSE06, relaxed": 5.5}, "range_in_decades": 0.3, "H's_rate_over_D's": 1.0}, "400 °C": {"prefactor_THz": 0.064, "log10_of_the_rate_per_second": {"r²SCAN": 6.7, "HSE06": 6.6, "DD-PBE0": 6.7, "HISS": 6.8, "HSE06, relaxed": 6.6}, "range_in_decades": 0.2, "H's_rate_over_D's": 1.0}}, "notes": ["Its rates, and H's over D's (in r²SCAN), count the other saddle given too, while the barrier and the prefactor beside them are those of r²SCAN's highest alone. A height over it is from single points at both saddles, as the search left them, with spin tested only at a narrow gap. Relaxed HSE06 takes HSE06's."]}, {"hop": "from H on metal to a hydroxyl", "saddles_on_the_way": 3, "H_moves_Å": [3.41], "film's_change": {"furthest_move": "O by 1.53 Å", "move_over_0.5_Å": "4 O, 1 Ga, 1 In and 1 Zn", "bonds_broken": "2 In–O, 1 Ga–O and 2 Zn–O", "bonds_made": "1 Ga–O and 2 Zn–O"}, "saddle": {"its_unstable_mode_moves_most": "H", "hydrogen": [{"nearest_O_Å": 1.431, "next_O_Å": 2.89, "between_those_O_Å": 3.16, "nearest_O's_metals": "Ga at 1.87 Å (4 O), Zn at 2.00 Å (4 O), Zn at 2.14 Å (4 O)", "its_metals": "In at 1.77 Å (3 O), Zn at 2.21 Å (4 O)", "Bader_charge_e": -0.03}], "atoms_within_3.5_Å_of_the_moving_H_xyz": "H 0.00 0.00 0.00; O 0.90 0.35 -1.06; In -1.62 -0.24 0.69; Zn 1.75 1.26 0.49; Ga 0.54 -1.28 -1.92; Zn -0.42 1.95 -1.58; O -1.27 -1.81 -1.86; O -2.15 1.10 -1.69; O 2.46 -0.05 1.92; O -1.21 -1.04 2.80; O -2.32 1.37 1.86; O 1.46 -2.73 -1.26; O -0.38 3.33 -0.18; O -3.11 -1.54 0.18; O 1.41 2.36 2.16", "imaginary_wavenumber_cm⁻¹": 653}, "end": {"hydrogen_is": "a hydroxyl", "hydrogen": [{"nearest_O_Å": 0.98, "next_O_Å": 1.8, "between_those_O_Å": 2.77, "nearest_O's_metals": "Ga at 1.85 Å (4 O), Zn at 2.13 Å (4 O)", "Bader_charge_e": 0.59}], "trapped_electrons": {"of_the_highest_filled_level": "In with 3 O has 28% (and gains 0.88 e), Zn with 4 O has 14% (and gains 0.22 e)", "closest_of_those_metals": "In–Zn at 2.72 Å, against 3.49 in the perfect film"}}, "end_over_the_start_eV": {"r²SCAN": 0.14, "HSE06": 0.07, "DD-PBE0": 0.11, "HISS": 0.23, "HSE06, relaxed": 0.07}, "barrier_eV": {"r²SCAN": 1.36, "HSE06": 1.4, "DD-PBE0": 1.44, "HISS": 1.57, "HSE06, relaxed": 1.4}, "barrier's_range_across_methods": {"eV": 0.21, "percent_of_their_mean": 15}, "zero-point_change_eV": -0.05, "rates": {"100 °C": {"prefactor_THz": 6.4, "log10_of_the_rate_per_second": {"HSE06": -6.1, "DD-PBE0": -6.6, "HISS": -8.3, "HSE06, relaxed": -6.0}, "range_in_decades": 2.3, "H's_rate_over_D's": 1.8}, "250 °C": {"prefactor_THz": 4.1, "log10_of_the_rate_per_second": {"HSE06": -0.9, "DD-PBE0": -1.2, "HISS": -2.5, "HSE06, relaxed": -0.8}, "range_in_decades": 1.6, "H's_rate_over_D's": 1.5}, "400 °C": {"prefactor_THz": 3.3, "log10_of_the_rate_per_second": {"HSE06": 2.1, "DD-PBE0": 1.8, "HISS": 0.8, "HSE06, relaxed": 2.1}, "range_in_decades": 1.3, "H's_rate_over_D's": 1.4}}, "notes": ["At the saddle, in r²SCAN, the highest filled level lies over the conduction edge or within 0.3 eV of it, so in a larger cell the band may take its electrons."]}]}], "note_on_the_runs": "A run of rough relaxations has up to four, with the time of all and the steps of the longest.", "run_times": ["rough r²SCAN relaxations of a search, in our DFT code, 20 runs (169 atoms): 148 to 703 s each on 8 vCPUs (AMD EPYC, Intel Xeon).", "rough r²SCAN bands, with their saddles and descents, in our DFT code, 70 runs (169 atoms): 165 to 1,987 s each on 8 vCPUs (AMD EPYC, Intel Xeon).", "r²SCAN saddle search and single point, in our DFT code, 6 runs (169 atoms): 266 to 527 s each on 8 vCPUs (AMD EPYC).", "single points in HSE06, DD-PBE0, HISS, with the search for lower states, in our DFT code, 10 runs (169 atoms): 37 to 119 s each on one H200.", "HSE06 saddle search and single point, in our DFT code, 5 runs (169 atoms): 26 to 30 s each on one H200.", "r²SCAN relaxation and single point, in our DFT code, 5 runs (169 atoms): 220 to 351 s each on 8 vCPUs (AMD EPYC).", "HSE06 relaxation and single point, in our DFT code, 5 runs (169 atoms): 21 to 27 s each on one H200.", "the whole cell's rough r²SCAN force constants, by finite differences, in our DFT code, 7 runs (169 atoms): 164 to 207 s each on one H200.", "the whole cell's rough r²SCAN force constants, by finite differences, in our DFT code, 2 runs (169 atoms): 187 to 189 s each on one H100.", "single points in r²SCAN, HSE06, DD-PBE0, HISS, with the search for lower states, in our DFT code, 4 runs (169 atoms): 40 to 68 s each on one H100."]}